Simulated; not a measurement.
{"formula": "Y3Pt12Sb", "space_group": "P4/mmm", "property": "optical response and colour of a metal", "method": {"name": "r²SCAN", "program": "dft", "known_error": "In our tests on 21 metals, its reflectance near 633 nm missed the measured one by 4 percentage points in the median, but by 19 to 28 in copper, TiN and AuAl₂, and in an earlier test by 38 in VN."}, "notes": ["The spectrum is that of independent particles, without local fields or spin–orbit coupling. The free electrons' damping isn't calculated, but taken as 0.1 eV. The transitions between bands are smeared by 0.1 eV, and their lifetimes, which would smooth peaks and dips, are left out.", "A reflectance is a flat surface's at normal incidence, and the colour is that of its mirror reflection in daylight. They and ε are means over polarisations. The film is free-standing and has that mean ε, and the sunlight is AM1.5G. The sphere is far smaller than the wavelength, and a value for a range is a mean over photon energy. The dip is the lowest clear local minimum from 390 to 750 nm, and its place is only rough.", "The lowest plasmon is taken as the first energy at which ε₁ rises through zero with an ε₂ under 2, or under 5 if that zero is sharp. The strongest peak of energy loss can lie far higher. Over 8 eV ε₁ often grazes zero, so the plasmon can be many eV wide, and another zero could have counted. Its energy hasn't been tested against measurement."], "values": {"unscreened_plasma_energy_of_free_electrons_eV": 3.04, "least_unscreened_plasma_energy_over_polarisations_eV": 2.51, "polarisation_of_plasmon_and_onset": "across c", "lowest_plasmon_eV": 12.94, "interband_onset_eV": null, "reflectance_percent": {"450 nm": 62, "550 nm": 56, "633 nm": 52, "650 nm": 52}, "permittivity_at_633_nm": {"ε1": 13, "ε2": 24}, "dip_in_reflectance": {"wavelength_nm": 740, "reflectance_percent": 50}, "interband_ε2": {"0.5 eV": 45, "0.75 eV": 37, "1 eV": 36, "1.25 eV": 29, "1.5 eV": 23, "2 eV": 24, "3 eV": 20, "5 eV": 10}, "colour_CIELAB": {"L*": 79, "a*": -2, "b*": -5, "C*": 6}, "sunlight_absorbed_by_an_opaque_piece_percent": 44, "daylight_through_a_10_nm_film_percent": 14, "width_of_hyperbolic_range_eV": 0.0, "absorption_of_a_small_sphere_in_water_um2_per_um3": {"400 to 700 nm": 8.9, "700 to 1350 nm": 4.4}, "mean_interband_ε2_from_800_to_2500_nm": 33}, "structure": {"cell": {"a": 4.084, "c": 16.333}, "sites": [["Y", "1a", 0, 0, 0], ["Y", "2g", 0, 0, 0.2497], ["Pt", "1c", 0.5, 0.5, 0], ["Pt", "1d", 0.5, 0.5, 0.5], ["Pt", "2h", 0.5, 0.5, 0.254], ["Pt", "4i", 0, 0.5, 0.1259], ["Pt", "4i", 0, 0.5, 0.3789], ["Sb", "1b", 0, 0, 0.5]], "relaxed_in": "r²SCAN", "starting_structure": "a calculated one from the Alexandria database"}, "ground_state": {"method": "r²SCAN", "program": "dft", "energy_above_hull_meV_per_atom": 35, "magnetic_order": "none"}, "notes_on_the_results": {"notes": ["The free electrons' plasma energy is 3.04 eV (3.3 across c and 2.5 along c). The plasmon is given for light polarised across c, where the crystal conducts best. That polarisation's ε₁ first rises through zero at 0.63 eV, but with an ε₂ of 36 that is too damped to count as a plasmon. The lowest zero that is sharp, or has little loss, is the plasmon at 12.94 eV.", "Up to 8 eV, the mean ε₂ of the transitions between bands has a local peak of 33 at 2.5 eV. For light polarised across c, the ε₂ of the transitions between bands is already over 1 at 0.3 eV, the lowest energy that is looked at, so no onset is given. A clear window, in which it stays under 1 just above the plasmon, is looked for only where the plasmon lies under 5 eV.", "At 633 nm, depending on the polarisation, it reflects 51% across c and 53% along c, a contrast of 2 points.", "The absorption of a small sphere of it in water has no strong, clear peak between 0.5 and 5 eV, but rises to 48 μm² per μm³ by 5 eV. The sphere's plasmon needs ε₁ near −3.5 and a small ε₂.", "From 0.35 eV to 0.63 eV, ε₁ is negative for one polarisation and positive for another, and that is the widest of several such stretches. But to count as hyperbolic it has to be larger in size than ε₂ in both, and no such range is 0.05 eV wide. Within that stretch it comes nearest at 0.58 eV, where ε is −6.1 + 38i across c and 8.4 + 52i along c."]}, "run_times": {"this_property": ["r²SCAN single point with independent-particle optics (16 atoms, 256 k-points, 128-point k-mesh for the optics, 290 bands, k·p interpolation between the k-points): 5.0 min on 4 vCPUs (AMD EPYC)."]}}